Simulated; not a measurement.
{"formula": "RbCoO2", "space_group": "I-42d", "property": "band gap", "method": {"name": "HSE06, without phonons or spin–orbit coupling", "program": "dft", "known_error": "In our tests on 44 magnetic insulators of 3d metals, HSE06 missed the measured gap, mostly an edge of absorption, by 0.7 eV on average, and was usually too wide."}, "notes": ["Excitations within a partly filled d shell can absorb light far below this gap.", "Coordinates of k are in the reciprocal axes of the conventional cell.", "The remaining notes are on the crystal's structure and ground state.", "r²SCAN+U can choose the wrong magnetic order, or give one to a crystal that really has none."], "structure": {"cell": {"a": 5.928, "c": 7.31}, "sites": [["Rb", "4a", 0, 0, 0], ["Co", "4b", 0, 0, 0.5], ["O", "8d", 0.3945, 0.25, 0.125]], "relaxed_in": "r²SCAN+U (U = 2.3 eV on Co)", "starting_structure": "a guess, made by putting other elements into another crystal's structure, and relaxing or resizing it with learned potentials"}, "values": {"band_gap_eV": 2.81, "gap_type": "direct", "valence_top_at": "zone-boundary point k = (0, 0, 1)", "conduction_bottom_at": "zone-boundary point k = (0, 0, 1)", "least_direct_gap_eV": 2.81, "sizes_of_the_largest_moments_within_atomic_spheres_μB": {"Co": 2.84}}, "ground_state": {"method": "r²SCAN+U", "program": "dft", "energy_above_hull_meV_per_atom": 0, "band_gap_eV": 1.34, "magnetic_order": "antiferromagnetic"}, "run_times": {"this_property": ["HSE06 single point (8 atoms, 4×4×4 k-mesh, spin-polarised): 14 s on 16 vCPUs (AMD EPYC)."]}}